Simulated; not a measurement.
{"material": "ZrO2 with Ca on 3.12% of the cation sites and W on 3.12% of the cation sites, stress-free", "wanted": "its permittivity, stiffness and piezoelectric constants", "series": ["Fluorite oxides with 1 Ca on cation sites and 1 W on cation sites, in a cell of 32 formula units, stress-free: the host changes", "ZrO2 with 1 X on cation sites and 1 W on cation sites, in a cell of 32 formula units, stress-free: the element X changes", "ZrO2 with n Ca on cation sites and n W on cation sites, in a cell of 32 formula units, stress-free: the number n changes"], "method": "Plane-wave PAW DFT in our DFT code, at 0 K, in a neutral periodic cell of 32 formula units, Zr30CaWO64, with a smooth cutoff centred at 570 eV (510 in HSE06). Structures were searched with the learned potential PET-MAD, and relaxed on the forces of r²SCAN+rVV10. The cations are in one fixed quasi-random arrangement. The search for the tetragonal phase leans against forms in which Hf and Zr lose their eighth bond, so such a form can lie lower. The cell's edges are relaxed and its angles held, but for the monoclinic one. Values in r²SCAN, PBEsol, LDA and HSE06 are each relaxed again in that functional, on its own lattice. Gaps are between the last filled and the first empty level on four k-points that include Γ, after a search for lower electronic states. Optical permittivities and Born charges are by perturbation theory, on k-points that our DFT code refines. The ions' harmonic response, the stiffness and the Berry phases are by finite differences on the k-point (¼, ¼, ¼), and in HSE06 on those four points.", "definitions": "Permittivities are relative and at fixed strain, stiffnesses are at fixed field, and piezoelectric constants are the proper ones. All are those of one domain, with no part from moving walls, hopping defects or a change of phase. Axes 1, 2 and 3 are x, y and z, which lie along or near each cell's a, b and c. In the polar phase a is the long axis, and c points along the polarisation as counted from the fluorite structure. The tetragonal phase has a cell like the fluorite's, and its fourfold axis is that of its largest shift, which is usually a. d33f is along c, with the plane across it clamped. A mean is a third of the trace. The effective polar frequency is that at which one vibration with all the Born charges' strength would give the ions' part of the permittivity. The shifts are means along axis 3, for a field or a strain along it, and linearity is tested only there. Coordinations are Hoppe's effective ones.", "known_errors": ["Mean errors of r²SCAN+rVV10 against measurements at room temperature, with marks that were set beforehand: monoclinic and polar fluorites' static permittivity, 17% on 4 values (mark 25%); bulk yttria-stabilised zirconia's static permittivity, 21% on 4 values (mark 20%) and 44% on 1 change with doping, which misses; doped tetragonal and cubic films' static permittivity, 41% on 6 values (mark 25%), which misses; yttria-stabilised zirconia's optical permittivity, 9% on 1 value (mark 10%).", "For HfO2 and its alloys alone, the sizes were off by these amounts: static permittivity −31 to +145% (8 values).", "For ZrO2 and its alloys alone, the sizes were off by these amounts: static permittivity −11 to +27% (6 values); optical permittivity +9% (1 value).", "Laboratories differ by up to about half on these permittivities. Stiffnesses, piezoelectric constants, strained films and uncompensated vacancies weren't checked against measurements.", "Against denser k-meshes, in one or two doped cells, the semilocal permittivities, stiffnesses and e33 moved by 0.2% at most, and the shears' e by under 2%, but the one k-point splits tetragonal HfO2's two equal principal values by up to 6%.", "In 16 polar cells VASP, along our DFT code's patterns of shifts, differed on average by 2.9% in the ions' part of ε33, 3.7% in e33 and 0.6% in C33.", "In 3 doped hafnias, the standard deviation between two or three quasi-random arrangements was 0 to 2% in the monoclinic phase's mean static permittivity, 1 to 5% in the polar one's, 18 to 39% in the tetragonal one's and 7 to 43% in e33.", "In 5 doped zirconias, the standard deviation between two or three quasi-random arrangements was 0 to 1% in the monoclinic phase's mean static permittivity, 1 to 10% in the polar one's, 2 to 7% in the tetragonal one's and 3 to 32% in e33."], "phases": {"polar orthorhombic (Pca2₁)": {"mean_static_permittivity": {"r²SCAN+rVV10": 25.8, "r²SCAN": 27.0, "PBEsol": 27.1, "LDA": 25.1, "HSE06": 26.0}, "static_permittivity_11_22_33": {"r²SCAN+rVV10": [21.9, 27.6, 27.9], "r²SCAN": [22.4, 29.1, 29.4], "PBEsol": [23.3, 29.6, 28.6], "LDA": [21.8, 27.2, 26.3], "HSE06": [21.5, 28.0, 28.6]}, "mean_optical_permittivity": {"r²SCAN+rVV10": 5.08, "r²SCAN": 5.05, "PBEsol": 5.55, "LDA": 5.54, "HSE06": 4.69}, "e33_C_per_m2": {"r²SCAN+rVV10": -1.76, "r²SCAN": -1.7, "PBEsol": -1.61, "LDA": -1.8, "HSE06": -1.66}, "e31_C_per_m2": {"r²SCAN+rVV10": -2.07, "r²SCAN": -2.58, "PBEsol": -1.91, "LDA": -1.41, "HSE06": -2.77}, "e32_C_per_m2": {"r²SCAN+rVV10": -1.96, "r²SCAN": -2.06, "PBEsol": -1.82, "LDA": -1.7, "HSE06": -2.01}, "e15_C_per_m2": {"r²SCAN+rVV10": -0.29, "r²SCAN": -0.38, "PBEsol": -0.28, "LDA": -0.19, "HSE06": -0.42}, "e24_C_per_m2": {"r²SCAN+rVV10": 0.74, "r²SCAN": 0.72, "PBEsol": 0.78, "LDA": 0.78, "HSE06": 0.62}, "d33_pm_per_V": {"r²SCAN+rVV10": -2.8, "r²SCAN": -2.2, "PBEsol": -2.5, "LDA": -3.5, "HSE06": -2.0}, "d31_pm_per_V": {"r²SCAN+rVV10": -4.1, "r²SCAN": -6.8, "PBEsol": -3.8, "LDA": -1.5, "HSE06": -8.1}, "d32_pm_per_V": {"r²SCAN+rVV10": -2.9, "r²SCAN": -2.8, "PBEsol": -2.8, "LDA": -2.7, "HSE06": -2.4}, "d15_pm_per_V": {"r²SCAN+rVV10": -3.4, "r²SCAN": -5.0, "PBEsol": -3.6, "LDA": -2.1, "HSE06": -5.7}, "d24_pm_per_V": {"r²SCAN+rVV10": 8.7, "r²SCAN": 8.8, "PBEsol": 9.9, "LDA": 9.3, "HSE06": 7.2}, "d33f_pm_per_V": {"r²SCAN+rVV10": -4.89, "r²SCAN": -4.69, "PBEsol": -4.62, "LDA": -5.0, "HSE06": -4.42}, "C11_C22_C33_GPa": {"r²SCAN+rVV10": [346, 373, 360], "r²SCAN": [309, 369, 362], "PBEsol": [338, 361, 349], "LDA": [383, 381, 360], "HSE06": [296, 381, 375]}, "C23_C13_C12_GPa": {"r²SCAN+rVV10": [121, 100, 133], "r²SCAN": [118, 86, 116], "PBEsol": [121, 103, 134], "LDA": [129, 122, 157], "HSE06": [121, 79, 110]}, "C44_C55_C66_GPa": {"r²SCAN+rVV10": [85, 84, 121], "r²SCAN": [82, 76, 114], "PBEsol": [79, 80, 115], "LDA": [84, 90, 126], "HSE06": [85, 74, 114]}, "Hill_bulk_and_shear_moduli_GPa": {"r²SCAN+rVV10": [198, 104], "r²SCAN": [185, 100], "PBEsol": [196, 99], "LDA": [215, 106], "HSE06": [184, 101]}, "gap_eV": {"r²SCAN+rVV10": 2.89, "r²SCAN": 2.93, "PBEsol": 2.52, "LDA": 2.49, "HSE06": 4.11}, "lattice_constants_A": {"r²SCAN+rVV10": [5.275, 5.064, 5.089], "r²SCAN": [5.292, 5.076, 5.104], "PBEsol": [5.26, 5.054, 5.077], "LDA": [5.214, 5.019, 5.036], "HSE06": [5.278, 5.061, 5.09]}, "what_explains_them_in_r²SCAN+rVV10": {"volume_per_cation_site_A3": 33.98, "density_g_per_cm3": 6.085, "by_element": {"Ca": {"coordination": 6.8, "bond_A": 2.301, "bader_charge_e": 1.58, "mean_born_charge_e": 2.59, "shift_against_O_pm_per_MV_per_cm": 0.92, "shift_against_O_pm_per_percent_of_strain": -1.74}, "Zr": {"coordination": 6.7, "bond_A": 2.144, "bader_charge_e": 2.69, "mean_born_charge_e": 5.38, "shift_against_O_pm_per_MV_per_cm": 0.94, "shift_against_O_pm_per_percent_of_strain": -1.23}, "W": {"coordination": 6.2, "bond_A": 1.969, "bader_charge_e": 3.14, "mean_born_charge_e": 6.8, "shift_against_O_pm_per_MV_per_cm": 0.86, "shift_against_O_pm_per_percent_of_strain": -1.41}, "O": {"coordination": 3.3, "bond_A": 2.135, "bader_charge_e": -1.33, "mean_born_charge_e": -2.67}}, "largest_shear_stress_that_the_held_shape_leaves_GPa": 0.4, "anions'_mean_polar_shift_A": 0.284, "effective_polar_frequency_per_cm": 300, "ions'_part_of_the_permittivity_33": {"linear": 22.9, "between fields of ±1 MV/cm": 22.9}, "with_the_ions_clamped": {"e33_C_per_m2": 0.65, "C33_GPa": 422}, "ions'_part_of_e33_C_per_m2": {"linear": -2.41, "between strains of ±0.5%": -2.41}}}, "tetragonal (P4₂/nmc)": {"mean_static_permittivity": {"r²SCAN+rVV10": 46.3, "r²SCAN": 56.7, "PBEsol": 47.4, "LDA": 39.5, "HSE06": 58.8}, "static_permittivity's_principal_values": {"r²SCAN+rVV10": [21.1, 54.6, 63.2], "r²SCAN": [20.0, 61.8, 88.3], "PBEsol": [22.9, 55.2, 64.2], "LDA": [24.9, 44.0, 49.4], "HSE06": [20.3, 58.8, 97.3]}, "mean_optical_permittivity": {"r²SCAN+rVV10": 5.08, "r²SCAN": 5.04, "PBEsol": 5.57, "LDA": 5.59, "HSE06": 4.69}, "Hill_bulk_and_shear_moduli_GPa": {"r²SCAN+rVV10": [153, 51]}, "gap_eV": {"r²SCAN+rVV10": 3.27, "r²SCAN": 3.47, "PBEsol": 2.9, "LDA": 2.8, "HSE06": 4.68}, "lattice_constants_A": {"r²SCAN+rVV10": [5.205, 5.097, 5.087], "r²SCAN": [5.25, 5.105, 5.101], "PBEsol": [5.178, 5.086, 5.075], "LDA": [5.104, 5.049, 5.037], "HSE06": [5.233, 5.089, 5.086]}, "share_of_Hf_and_Zr_with_eight_bonds_of_those_that_vacancies_allow": {"r²SCAN+rVV10": 1.0, "r²SCAN": 0.87, "PBEsol": 1.0, "LDA": 1.0, "HSE06": 0.87}, "what_explains_them_in_r²SCAN+rVV10": {"volume_per_cation_site_A3": 33.74, "density_g_per_cm3": 6.128, "by_element": {"Ca": {"coordination": 7.7, "bond_A": 2.344, "bader_charge_e": 1.59, "mean_born_charge_e": 2.52, "shift_against_O_pm_per_MV_per_cm": 2.4}, "Zr": {"coordination": 6.6, "bond_A": 2.152, "bader_charge_e": 2.7, "mean_born_charge_e": 5.45, "shift_against_O_pm_per_MV_per_cm": 2.2}, "W": {"coordination": 4.1, "bond_A": 1.824, "bader_charge_e": 3.08, "mean_born_charge_e": 6.19, "shift_against_O_pm_per_MV_per_cm": 1.52}, "O": {"coordination": 3.2, "bond_A": 2.136, "bader_charge_e": -1.34, "mean_born_charge_e": -2.69}}, "largest_shear_stress_that_the_held_shape_leaves_GPa": 0.6, "anions'_mean_tetragonal_shift_along_a_b_c_A": [0.25, 0.07, 0.02], "effective_polar_frequency_per_cm": 213, "ions'_part_of_the_permittivity_33": {"linear": 53.5, "between fields of ±1 MV/cm": 54.3}}}, "monoclinic (P2₁/c)": {"mean_static_permittivity": {"r²SCAN+rVV10": 20.3, "r²SCAN": 20.7, "PBEsol": 21.2, "LDA": 20.0, "HSE06": 19.9}, "static_permittivity's_principal_values": {"r²SCAN+rVV10": [16.4, 21.5, 23.1], "r²SCAN": [16.8, 21.8, 23.5], "PBEsol": [17.2, 22.2, 24.2], "LDA": [16.2, 20.9, 22.8], "HSE06": [16.5, 20.7, 22.5]}, "mean_optical_permittivity": {"r²SCAN+rVV10": 4.93, "r²SCAN": 4.88, "PBEsol": 5.35, "LDA": 5.35, "HSE06": 4.53}, "Hill_bulk_and_shear_moduli_GPa": {"r²SCAN+rVV10": [161, 91]}, "gap_eV": {"r²SCAN+rVV10": 2.83, "r²SCAN": 2.79, "PBEsol": 2.42, "LDA": 2.44, "HSE06": 3.9}, "lattice_constants_A": {"r²SCAN+rVV10": [5.281, 5.129, 5.234], "r²SCAN": [5.329, 5.157, 5.226], "PBEsol": [5.291, 5.131, 5.213], "LDA": [5.231, 5.086, 5.183], "HSE06": [5.328, 5.155, 5.197]}, "what_explains_them_in_r²SCAN+rVV10": {"angles_deg": [90.0, 90.0, 99.1], "volume_per_cation_site_A3": 35.0, "density_g_per_cm3": 5.908, "by_element": {"Ca": {"coordination": 6.8, "bond_A": 2.291, "bader_charge_e": 1.57, "mean_born_charge_e": 2.55, "shift_against_O_pm_per_MV_per_cm": 0.44}, "Zr": {"coordination": 6.7, "bond_A": 2.14, "bader_charge_e": 2.68, "mean_born_charge_e": 5.32, "shift_against_O_pm_per_MV_per_cm": 0.59}, "W": {"coordination": 6.3, "bond_A": 1.973, "bader_charge_e": 3.13, "mean_born_charge_e": 6.81, "shift_against_O_pm_per_MV_per_cm": 0.59}, "O": {"coordination": 3.4, "bond_A": 2.135, "bader_charge_e": -1.33, "mean_born_charge_e": -2.64}}, "largest_shear_stress_that_the_held_shape_leaves_GPa": 0.4, "effective_polar_frequency_per_cm": 343, "ions'_part_of_the_permittivity_33": {"linear": 16.4, "between fields of ±1 MV/cm": 16.4}}}}, "changes": {"from": "ZrO2, stress-free", "the polar phase's mean static permittivity": {"r²SCAN+rVV10": 0.8, "r²SCAN": 1.2, "PBEsol": 0.7, "LDA": 0.6, "HSE06": 1.2, "methods_agree_on_the_sign": "yes"}, "the polar phase's e33, in C/m²": {"r²SCAN+rVV10": -0.1, "r²SCAN": -0.22, "PBEsol": -0.05, "LDA": -0.02, "HSE06": -0.25, "methods_agree_on_the_sign": "yes"}, "the polar phase's d33 with its plane clamped, in pm/V": {"r²SCAN+rVV10": -0.46, "r²SCAN": -0.79, "PBEsol": -0.33, "LDA": -0.24, "HSE06": -0.86, "methods_agree_on_the_sign": "yes"}, "the tetragonal phase's mean static permittivity": {"r²SCAN+rVV10": -2.4, "r²SCAN": -0.1, "PBEsol": -4.1, "LDA": -0.7, "HSE06": 6.5, "methods_agree_on_the_sign": "no"}, "the monoclinic phase's mean static permittivity": {"r²SCAN+rVV10": 0.5, "r²SCAN": 0.6, "PBEsol": 0.6, "LDA": 0.5, "HSE06": 0.7, "methods_agree_on_the_sign": "yes"}}, "r²SCAN+rVV10_structure_of_the_polar_phase": {"cell_A": [[10.549, 0.0, 0.0], [0.0, 10.128, 0.0], [0.0, 0.0, 10.177]], "fractional_positions": {"Ca": "0.9875 0.9922 0.9985", "Zr": "0.9828 0.9913 0.5010; 0.0168 0.7600 0.7504; 0.0134 0.7615 0.2491; 0.9861 0.4920 0.0000; 0.9865 0.4909 0.4988; 0.0183 0.2537 0.7468; 0.0168 0.2569 0.2476; 0.7670 0.9882 0.7516; 0.7664 0.9929 0.2508; 0.7388 0.7625 0.0077; 0.7339 0.7596 0.4998; 0.7653 0.4925 0.2485; 0.7319 0.2545 0.0037; 0.7362 0.2565 0.4974; 0.4854 0.9908 0.9993; 0.4840 0.9947 0.4999; 0.5105 0.7595 0.7463; 0.5148 0.7607 0.2498; 0.4838 0.4927 0.0013; 0.4833 0.4954 0.4979; 0.5158 0.2566 0.7526; 0.5134 0.2599 0.2514; 0.2640 0.9890 0.7521; 0.2640 0.9911 0.2481; 0.2339 0.7591 0.9994; 0.2321 0.7587 0.4978; 0.2664 0.4889 0.7501; 0.2642 0.4930 0.2502; 0.2320 0.2582 0.0031; 0.2363 0.2577 0.4986", "W": "0.7682 0.4885 0.7504", "O": "0.8627 0.8421 0.8685; 0.8827 0.8538 0.6235; 0.8656 0.8579 0.3779; 0.8725 0.8465 0.1325; 0.9267 0.5784 0.8063; 0.8097 0.5848 0.5838; 0.9300 0.5933 0.3252; 0.8162 0.5878 0.0664; 0.8539 0.3627 0.8670; 0.8839 0.3597 0.6273; 0.8639 0.3587 0.3745; 0.8846 0.3578 0.1215; 0.9271 0.0930 0.8031; 0.8120 0.0877 0.5654; 0.9327 0.0921 0.3228; 0.8091 0.0960 0.0795; 0.6172 0.8815 0.8743; 0.6332 0.8941 0.6243; 0.6153 0.8931 0.3760; 0.6309 0.8981 0.1253; 0.6888 0.6368 0.8081; 0.5648 0.6621 0.5675; 0.6832 0.6596 0.3207; 0.5697 0.6594 0.0692; 0.6215 0.4005 0.8698; 0.6470 0.3996 0.6325; 0.6145 0.3952 0.3780; 0.6321 0.3940 0.1256; 0.6791 0.1551 0.8250; 0.5656 0.1655 0.5706; 0.6804 0.1613 0.3213; 0.5608 0.1637 0.0681; 0.3681 0.8539 0.8739; 0.3832 0.8566 0.6241; 0.3647 0.8573 0.3744; 0.3868 0.8561 0.1234; 0.4350 0.5918 0.8204; 0.3156 0.5924 0.5713; 0.4325 0.5926 0.3206; 0.3188 0.5915 0.0704; 0.3687 0.3559 0.8744; 0.3902 0.3587 0.6240; 0.3650 0.3585 0.3746; 0.3820 0.3567 0.1254; 0.4341 0.0878 0.8176; 0.3161 0.0904 0.5702; 0.4337 0.0912 0.3211; 0.3172 0.0876 0.0677; 0.1250 0.8857 0.8679; 0.1320 0.8931 0.6230; 0.1138 0.8951 0.3752; 0.1413 0.8832 0.1306; 0.1773 0.6494 0.8222; 0.0633 0.6594 0.5691; 0.1807 0.6586 0.3216; 0.0621 0.6606 0.0666; 0.1128 0.3895 0.8747; 0.1374 0.3935 0.6235; 0.1150 0.3938 0.3746; 0.1335 0.4045 0.1243; 0.1835 0.1578 0.8204; 0.0659 0.1621 0.5671; 0.1854 0.1600 0.3215; 0.0741 0.1718 0.0781"}}, "run_times": ["one phase's search with PET-MAD, and its r²SCAN+rVV10 relaxations in our DFT code, 6 runs (96 atoms): 156 to 658 s each on 8 vCPUs (AMD EPYC, Intel Xeon).", "r²SCAN+rVV10 relaxations and responses to fields and strains, for 3 phases, in our DFT code (96 atoms): 6,559 s on 16 vCPUs (Intel Xeon).", "the phases relaxed again in r²SCAN, in our DFT code, with steps from PET-MAD (96 atoms): 497 s on 8 vCPUs (Intel Xeon).", "r²SCAN relaxations and responses to fields and strains, for 3 phases, in our DFT code (96 atoms): 1,351 s on 16 vCPUs (AMD EPYC 9R45).", "the phases relaxed again in PBEsol, in our DFT code, with steps from PET-MAD (96 atoms): 468 s on 8 vCPUs (Intel Xeon).", "PBEsol relaxations and responses to fields and strains, for 3 phases, in our DFT code (96 atoms): 3,300 s on 16 vCPUs (Intel Xeon Platinum 8259CL).", "the phases relaxed again in LDA, in our DFT code, with steps from PET-MAD (96 atoms): 161 s on 8 vCPUs (AMD EPYC).", "LDA relaxations and responses to fields and strains, for 3 phases, in our DFT code (96 atoms): 643 s on 16 vCPUs (AMD EPYC).", "HSE06 relaxations and responses to fields and strains, for 3 phases, in our DFT code (96 atoms): 362 s on one H100."]}